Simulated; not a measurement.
{"fragment": "CH2N", "formula": "CH2N", "face": "Mo₃Si(110)", "about": "Part of a network of reactions for the thermal atomic layer deposition of Mo3Si on itself. The slab was cut from the crystal at rev-vdW-DF2's lattice (a = 4.891 Å), and is 6.7 Å thick, with its lowest 44% of atoms held and Si outermost. In rev-vdW-DF2 it had the lowest surface energy of 15 endings of 5 low-index faces that aren't polar, each in its smallest cell, at chemical potentials midway between those of the film's equilibria with its two neighbouring solids. In rev-vdW-DF2's tests of this slab with Cl, CO and an adatom, a finer k-mesh than the energies' moved an energy of adsorption by up to 0.008 eV (0.5%), a wider cell (where the site was the same) by 0.005 eV (0.3%), and more held layers by 0.05 eV (3.1%), where the percentages are of those energies' mean size.", "method": "Plane-wave PAW DFT. rev-vdW-DF2 made the structures and vibrations, from starts that learned potentials proposed, and r²SCAN+rVV10, optB88-vdW and RPBE are single points on those structures. optB88-vdW is close kin to rev-vdW-DF2, so their agreement shows little, and RPBE has no dispersion, so it binds large fragments too weakly. A star marks what is adsorbed. Each fragment is alone in its cell on a clean face, where a film that grows is crowded and rough. Energies are electronic, with no zero-point energy unless they say so. The slab is Mo48Si24, with its lowest 32 atoms held, in a cell of 1.35 nm² by 22.5 Å, with a dipole correction. Its k-mesh is 2×2 shifted for structures and 3×3 shifted for energies, which are extrapolated from a Gaussian smearing of 0.2 eV. Each energy had a search for lower electronic states. rev-vdW-DF2's also tested for a magnet, and the other methods have spin only where it found one. Free molecules and solids were relaxed in rev-vdW-DF2 too, in cells and meshes of their own, and each method has one cutoff for them and the slab. Atoms count as bonded within 1.22 times the sum of their covalent radii plus 0.1 Å, and hollows of different stacking aren't told apart. Wavenumbers are with the slab held still, so by the reduced mass the stretch of a bond to one of its atoms is too low, by up to about half where that atom is much the lighter.", "search": "The learned potential PET-MAD relaxed 40 starts, which were made by docking it at random sites. It then tried 16 changes to the lowest. Another learned potential relaxed 96 more starts. DFT relaxed 4 of the proposed structures.", "known_errors": ["Against 9 binding energies of H, O and small molecules on Ru, Rh and Ir, derived from measurements, the mean absolute error was 0.33 eV (29% of the mean size) in rev-vdW-DF2, 0.49 (43%) in r²SCAN+rVV10, 0.33 (29%) in optB88-vdW and 0.29 (25%) in RPBE. In rev-vdW-DF2, all of them were too strong. RPBE's error is mostly that of NH₃ and two alkanes, which it binds too weakly or not at all. In rev-vdW-DF2, 7 differences between them of over 0.2 eV (0.61 on average) were 25% off, and 100% had the right sign. So rev-vdW-DF2 missed our pass mark (0.2 eV and 25%, with differences under 50% off and 85% right in sign). Trends between faces are barely tested. No measured case had a halogen, a precursor or a large ligand, or was on Mo or a compound.", "A random 75 early fragments were searched again, about three times as hard and from another seed. In rev-vdW-DF2 that found a state over 0.1 eV lower (3% of a mean formation energy) in 6 of them, by at most 0.8 eV. The larger ones among them had had about 50 to 65 starts on PET-MAD, where later ones have 112."], "formation_energy_eV": {"reaction": "CH4(g) + NH3(g) → CH2N* + 2.5 H2(g)", "rev-vdW-DF2": 0.97, "r²SCAN+rVV10": 1.26, "optB88-vdW": 0.92, "RPBE": 1.77, "range": "0.85 eV, 69% of their mean size (0.34 eV without RPBE)", "signs": "agree"}, "in_rev-vdW-DF2": {"bonded": "C to 1 Mo; N to 2 Mo and 1 Si", "bonds_to_the_slab_Å": {"C1–Mo(s)": [2.25], "N4–Si(s)": [1.77], "N4–Mo(s)": [2.18, 2.22]}, "own_bonds_Å": {"C1–H2": 1.09, "C1–H3": 1.1, "C1–N4": 1.39}, "bader_charge_e": -1.26, "bader_charges_e": {"C1": 0.21, "H2": 0.04, "H3": 0.04, "N4": -1.55}, "work_function_eV": {"clean": 4.7, "with_it": 4.54}, "d_band_centre_of_the_bonded_atoms_when_clean_eV": -0.28, "largest_move_of_a_slab_atom_Å": 0.2, "wavenumbers_cm-1": "208 266 380 430 510 669 870 1111 1194 1429 2976 3082", "poses_and_their_eV_above_it_on_the_structures_mesh": [["C to 1 Mo; N to 2 Mo and 1 Si", 0.0], ["C to 1 Mo; N to 2 Mo and 1 Si", 0.13], ["N to 1 Mo and 1 Si", 0.32], ["C to 1 Mo and 1 Si; N to 2 Mo and 1 Si", 0.64]], "structure_Å": "C1 0.00 0.00 1.73; H2 -0.16 -0.93 2.27; H3 0.62 0.75 2.24; N4 -1.06 0.48 0.96; Mo(s) 0.53 -0.16 -0.46; Mo(s) -2.46 -0.37 -0.47; Si(s) -1.10 1.96 0.00"}, "run_times": ["a search for a fragment's poses with the learned potential PET-MAD (76 atoms): 127 s on 16 vCPUs (Intel Xeon).", "relaxations with a learned potential, and not DFT (76 atoms): 16 s on one shared H100.", "rev-vdW-DF2 relaxation of a slab, 5 runs (72 to 76 atoms): 31 to 92 s each on 16 vCPUs (AMD EPYC).", "rev-vdW-DF2 single point on a slab, with a search for lower electronic states, 3 runs (72 to 76 atoms): 19 to 260 s each on 16 vCPUs (AMD EPYC).", "r²SCAN+rVV10 single point on a slab, with a search for lower electronic states, 2 runs (72 to 76 atoms): 95 to 155 s each on 16 vCPUs (AMD EPYC).", "optB88-vdW single point on a slab, with a search for lower electronic states, 2 runs (72 to 76 atoms): 30 to 43 s each on 16 vCPUs (AMD EPYC).", "RPBE single point on a slab, with a search for lower electronic states, 2 runs (72 to 76 atoms): 39 to 79 s each on 16 vCPUs (AMD EPYC).", "rev-vdW-DF2 force constants of an adsorbate by finite differences in the DFT code (76 atoms): 305 s on 16 vCPUs (AMD EPYC)."]}